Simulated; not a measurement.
{"formula": "BaZrO3", "space_group": "Pm-3m", "property": "the elastic constants, and the bulk, shear and Young's moduli", "method": {"name": "small strains, starting from the crystal as relaxed in vdW-DF3-opt2", "program": "VASP 6.6.1", "run_in": "vdW-DF3-opt2", "as_run": ["VASP strained the relaxed crystal, in vdW-DF3-opt2."], "in_general": "The cell is strained slightly along each independent direction, its atoms are relaxed, and the elastic constants are read from the stresses, in the ground state's own method and magnetic order. The moduli are Hill's means for a dense polycrystal at 0 K. They say how a perfect crystal gives at first, and nothing of when it yields or breaks. Our DFT code, VASP or ABINIT gives the forces and stresses, and our own scripts fit the constants to them. Outside our DFT code they also relax the atoms, and they correct VASP's stress for its cutoff."}, "notes": ["VASP strained the relaxed crystal, in vdW-DF3-opt2."], "values": {"bulk_modulus_in_GPa": 160, "shear_modulus_in_GPa": 98, "Young's_modulus_in_GPa": 244}, "structure": {"cell": {"a": 4.199}, "sites": [["Ba", "1a", 0, 0, 0], ["Zr", "1b", 0.5, 0.5, 0.5], ["O", "3c", 0, 0.5, 0.5]], "relaxed_in": "vdW-DF3-opt2", "starting_structure": "a measured one from the Crystallography Open Database"}, "notes_on_the_results": {"notes": ["Elastic constants in GPa (atoms relaxed under strains of about 1%): C₁₁ = 317, C₁₂ = 80.9, C₄₄ = 86.8.", "A polycrystal, by Hill's mean: bulk modulus 160 GPa, shear modulus 98.1 GPa, Young's modulus 244 GPa, Poisson's ratio 0.24."]}, "run_times": {"this_calculation": ["The learned potential PET-OMat, finite-difference Hessian to precondition DFT's relaxation, 2 runs (5 atoms): 1 to 2 s each on 4 vCPUs (AMD EPYC).", "VASP, vdW-DF3-opt2 relaxation in a fixed cell for the elastic constants, 2 runs (5 atoms, 256 k-points, 1 step): 29 to 33 s each on 16 vCPUs.", "Together these used 17 vCPU-minutes."]}}